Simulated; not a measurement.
{"formula": "Zr2Co21B6", "space_group": "Fm-3m", "property": "vacancy", "of": {"defect": "Zr vacancy", "charge": 0}, "method": {"name": "r²SCAN supercell, relaxed in a fixed cell", "program": "dft", "known_error": "In 25 pure metals the vacancy's energy was 0.3 eV from the measured one on average and up to 1.1 eV off; no alloy or metallic compound was checked, and of magnetic compounds only two oxides, whose O vacancies were 0.3 and 0.9 eV too high."}, "notes": ["It is in a ferromagnetic supercell of 116 atoms that repeats every 10.5 Å.", "In the compound the chemical potential of Zr is at most its element's, and wherever it is lower, the vacancy costs less by as much.", "The remaining notes are on the crystal's structure and ground state.", "r²SCAN puts the magnetic metals Cr, Fe and Co too low in energy beside many of their compounds, so one that has been made can seem unstable, most of all where that element is among its competing phases.", "r²SCAN can give a metal moments that are too large, or that the real one lacks, and can choose the wrong order."], "values": {"formation_energy_with_its_atom_put_in_its_element_eV": 2.96, "the_same_with_no_atom_moved_eV": 4.18, "element_as": "ω-Zr (space group P6/mmm, lower in r²SCAN than its usual form)", "change_of_net_moment_muB": 2.7}, "structure": {"cell": {"a": 10.542}, "sites": [["Zr", "8c", 0.25, 0.25, 0.25], ["Co", "4a", 0, 0, 0], ["Co", "32f", 0.3865, 0.3865, 0.3865], ["Co", "48h", 0, 0.1717, 0.1717], ["B", "24e", 0.2704, 0, 0]], "relaxed_in": "r²SCAN", "starting_structure": "a measured one from the Crystallography Open Database"}, "ground_state": {"method": "r²SCAN", "program": "dft", "energy_above_hull_meV_per_atom": 55, "magnetic_order": "ferromagnetic"}, "notes_on_the_results": {"notes": ["Relaxing moves the nearest atoms: 16 Co by 0.01 to 0.32 Å inwards. The distances that shorten by 0.4 Å or more, to under 3.6 Å, are 6 Co–Co from 4.07 to 3.55 Å.", "A learned potential (PET-OMat) gave DFT its first guess, and found no other low minimum by pushing the atoms around this vacancy. From the undistorted crystal, DFT reached the same energy."]}, "run_times": {"this_property": ["Choice of a supercell: 2 s on 16 vCPUs (AMD EPYC).", "The learned potential PET-OMat, relaxations of a supercell with a vacancy (115 atoms, 1 defect position): 29 s on 16 vCPUs (Intel Xeon).", "r²SCAN relaxation in a fixed cell, 3 runs (3×3×3 k-mesh, spin-polarised): from 2.2 min (115 atoms, 5 steps) to 2.9 min (116 atoms, 4 steps) on 16 vCPUs (AMD EPYC), summing to 7.8 min.", "r²SCAN single point, 3 runs (spin-polarised): from 39 s (29 atoms, 8×8×8 k-mesh) to 7.5 min (115 atoms, 128 k-points) on 16 vCPUs, summing to 10 min.", "r²SCAN single point (29 atoms, 108 k-points, spin-polarised): 26 s on 4 vCPUs (AMD EPYC).", "Together these used 5.0 vCPU-hours.", "Its runs, timed or not, include those on the perfect crystal, but not any shared ones behind its element's energy."]}}